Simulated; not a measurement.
{"title": "In(CH₃)₃(g) → In(CH₃)₂* + CH₃*, at two bonded surface atoms (bare Ga and bare P) on GaP(110)", "sort": "dissociative adsorption", "process": "epitaxy on GaP from the vapour, or its doping, pretreatment or contamination", "equation": "In(CH₃)₃(g) → In(CH₃)₂* + CH₃*", "surface": "GaP(110): unreconstructed, and the face of cleavage rather than the usual one of growth. It is clean. The site is two bonded surface atoms (Ga and P), which are bare. In the equation, * marks a group on the surface.", "molecules": ["trimethylindium"], "series": [{"series": "dissociative adsorption, as the crystal changes (reaction: In(CH₃)₃(g) → In(CH₃)₂* + CH₃*; face: (110); cover of the other sites: none; site: two bonded surface atoms)", "what_changes": "the crystal", "here": "GaP, at two bonded surface atoms (bare Ga and bare P)"}, {"series": "dissociative adsorption, as the face changes (reaction: In(CH₃)₃(g) → In(CH₃)₂* + CH₃*; crystal: GaP; cover of the other sites: none)", "what_changes": "the face", "here": "(110), at two bonded surface atoms (bare Ga and bare P)"}, {"series": "dissociative adsorption, as the reaction changes (crystal: GaP; face: (110); cover of the other sites: none; at two bonded surface atoms (bare Ga and bare P))", "what_changes": "the reaction", "here": "In(CH₃)₃(g) → In(CH₃)₂* + CH₃*"}], "method": {"slab": "The slab has 5 atomic layers, and was built at the bulk's r²SCAN+rVV10 lattice constants. Its lowest layer is held, as is the underside's ending of H. The top's reconstruction and cover were chosen, and weren't tested against others. For this record DFT relaxed all but the 24 held atoms of the slab's 72 (Ga₃₀P₃₀H₁₂), in a periodic cell of 11.53 by 10.87 Å at 90° (1.25 nm²) that is 27.5 Å high. Any DFT that went into making the slab beforehand, as for its lattice constants, was done in our DFT code, another plane-wave PAW code.", "dft": "Plane-wave PAW DFT in VASP 6.6.1, with a cutoff of 500 eV, a 2×2 mesh of k-points shifted from Γ by 0.5 and 0.5 of a step, Gaussian smearing of 0.02 eV and a dipole correction. Each gas is one molecule in a box, at the same cutoff. The PAW datasets are VASP's C_GW_new, Ga_d, H_GW, In_d and P_h, whose projectors are applied in real space on slabs. Structures were converged on r²SCAN+rVV10's own forces, to 0.03 eV/Å unless a doubt says otherwise, by our optimiser, in which a learned potential only chooses the next point. Each energy is then a single point from a fresh start, with its total moment held at a whole number. Where a closed shell on a slab had orbitals that polarise easily, or a narrow gap, a start with opposed moments was tried too, and a triplet if that won, if the gap was narrow or, in r²SCAN+rVV10, if one atom had filled and empty levels close together. A molecule with a small gap was tried at other total moments. Other methods began from r²SCAN+rVV10's moments, and on a slab kept an open shell's total. The lowest state is given, and that search can miss a lower one. The values in HSE06-D3(BJ), rev-vdW-DF2 and RPBE are such single points on r²SCAN+rVV10's structures, and not those methods' own minima or saddles. RPBE has no dispersion term, so can put a state that dispersion binds, as it does a large adsorbed molecule, far too high. Short launches in RPBE start each run, seed its spins, and print the charges of r²SCAN+rVV10's orbitals, which they then hold still. Their energies and forces, of which VASP can warn, aren't used.", "search": "Paths were searched with the potential PET-MAD (PET-MAD-S 1.6, learned from r²SCAN without spin), with D3(BJ) added. From 2 choices of reacting atoms it relaxed 80 poses with the bonds half made, tried to climb from 16 of them to saddles, and drove the bonds from 26 other starts, and found 1 path. The choices were of these sorts: In(CH₃)₂ goes to the Ga atom and CH₃ to the P atom; In(CH₃)₂ goes to the P atom and CH₃ to the Ga atom. One of the lowest paths was then tried in DFT. A lower path, or another reaction altogether, may exist. Any barrier between the gas and the path's start wasn't searched for in DFT.", "zero_point_terms": "They are harmonic, from the vibrations of 19 atoms at and around the reacting bonds, with all the others held. Each is for r²SCAN+rVV10's own states, and needn't suit a method whose value is between others. DFT's are from central differences of 0.03 Å, which soften the turning of an X–H, so that a free H₂'s or HF's reads up to about 200i cm⁻¹. "}, "known_errors": ["This sort of step missed our check against measurements. Against 3 measured activation energies of hydrides' and HCl's sticking on Si(001) and Ge(001), with zero-point terms added and the lowest of our mechanisms for each, r²SCAN+rVV10 was off by 0.33 eV on average (98% of their mean size), and too low in each. On the same structures the error was 0.26 eV (77%) in HSE06-D3(BJ), 0.21 eV (62%) in rev-vdW-DF2, 0.19 eV (57%) in RPBE. An apparent activation energy of sticking is only a rough measure of the saddle's energy from the gas. These checks, and any counts of repeated searches, are from calculations in our DFT code, another code. On our DFT code's structures for 81 cases, VASP's barriers and energies differed from that code's by a mean 0.016 eV in r²SCAN+rVV10 (1.4% of their mean size), by 0.009 eV or less in HSE06-D3(BJ) and RPBE (under 1%), and by 0.031 eV in rev-vdW-DF2 (3%). In the 38 quickest of 64 cases that were repeated whole, r²SCAN+rVV10's values differed by a median 0.013 eV (1%). But three of those searches ended with another path or site, and had values up to fourfold, or 1.5 eV, apart.", "In 94 random steps of this kind, a second search with two to four times the tries found a path more than 0.1 eV lower, or one with no barrier, in 6, where barriers averaged 1.0 eV. Six slower ones hadn't ended, and neither search can find a mechanism that wasn't among its routes.", "In our DFT code, a finer k-mesh moved barriers and reaction energies by under 0.01 eV on average (under 1%), and by 0.17 eV at most.", "Energies are electronic ones, extrapolated to no smearing, with no zero-point, thermal or entropy terms and no spin–orbit coupling. They hold for this slab and coverage, and the slab's size wasn't varied for this case."], "doubts": ["Some of these results are doubtful; see the notes after them."], "reacting_bonds": {"site_and_mechanism": "In(CH₃)₂ goes to the P atom and CH₃ to the Ga atom", "bonds_to_form": ["In73–P2", "C74–Ga5"], "bonds_to_break": ["In73–C74"]}, "outcome": "No barrier was found along this path. DFT followed it downhill to the reacted state. It starts 0.37 eV below the reactants apart, with the gas's nearest atom 3.2 Å from one of the surface's.", "values": [{"quantity": "barrier from the path's start to its end", "definition": "No saddle was found, in r²SCAN+rVV10. The other methods didn't test that.", "eV": {"r²SCAN+rVV10": 0.0}}, {"quantity": "reaction energy", "definition": "The energy of the path's end less that of the reactants apart. It's negative where the step releases energy. The product is the minimum in which this path ends, and may not be the lowest.", "eV": {"r²SCAN+rVV10": -1.78, "HSE06-D3(BJ)": -1.99, "rev-vdW-DF2": -1.6, "RPBE": -0.59}, "agreement": "The slab's 3 methods with dispersion agree on the sign, and span 0.39 eV, or 22% of r²SCAN+rVV10's value. RPBE, without dispersion, has the same sign as r²SCAN+rVV10.", "zero_point_term_to_add_eV": {"r²SCAN+rVV10": 0.06}}, {"quantity": "reaction energy to the lowest product found", "definition": "The same equation's energy, to the lowest product of a separate search over sites and conformers, which a learned potential proposed and DFT relaxed. No path to that product was calculated. This case's series take this value. Its route or site, before it relaxed: In(CH₃)₂ goes to the P atom and CH₃ to the Ga atom. In it P2 is bonded to Ga4, Ga14, Ga5 and In73; Ga5 is bonded to C74, P3, P17 and P2; In73 is bonded to C78, C82 and P2; C74 is bonded to H77, H76, H75 and Ga5. It's the lower of the two in r²SCAN+rVV10, but in RPBE the product of the plain reaction energy lies lower.", "eV": {"r²SCAN+rVV10": -1.95, "HSE06-D3(BJ)": -2.15, "rev-vdW-DF2": -1.72, "RPBE": -0.49}, "agreement": "The slab's 3 methods with dispersion agree on the sign, and span 0.43 eV, or 22% of r²SCAN+rVV10's value. RPBE, without dispersion, has the same sign as r²SCAN+rVV10."}], "notes": ["HSE06-D3(BJ)'s exact exchange is on VASP's coarser grid (PRECFOCK = Fast). "], "states": {"about": "All of these are r²SCAN+rVV10's, unless a key names another method. An atom's number is its place in the cell, and a bonded neighbour is any atom within about 1.3 times the sum of the covalent radii, which at a saddle can be a mere contact. Energies count from the surface before the step, with any arriving gas far away. A slab's gap and edges are those of the whole thin slab at its k-points, surface states and underside included, so they aren't the material's own. Those points omit Γ, so they can overstate even the slab's gap, and serve only to compare states. Where a molecule has no bound empty level, its LUMO is a state of its box. The dipole is the whole cell's, and is positive where its positive end is on top. Bader's charges are from VASP's smooth valence density, in basins that critic2 found, and in tests lay up to 0.23 e from those of our DFT code (about 6% of Si's, and 10% of H's). ", "in_order": [{"state": "the surface before the step", "is": "a minimum", "bonded_neighbours_Å": {"P2": "Ga5 2.31, Ga4 2.31, Ga14 2.37", "Ga5": "P2 2.31, P3 2.31, P17 2.32"}, "bader_charges_e": {"P2": -0.76, "Ga5": 0.8}, "gap_eV": {"r²SCAN+rVV10": 1.87, "HSE06-D3(BJ)": 2.34}, "band_edges_from_the_vacuum_eV": {"r²SCAN+rVV10": {"highest_filled": -5.79, "lowest_empty": -3.92}, "HSE06-D3(BJ)": {"highest_filled": -6.03, "lowest_empty": -3.69}}, "dipole_e_Å": -0.24}, {"state": "the arriving gas", "is": "a molecule of InC₃H₉", "lengths_Å": {"In73–C74": 2.17}, "bonded_neighbours_Å": {"In73": "C78 2.17, C82 2.17, C74 2.17", "C74": "H76 1.09, H77 1.09, H75 1.09, In73 2.17"}, "bader_charges_e": {"In73": 1.2, "C74": -0.31}, "homo_lumo_gap_eV": {"r²SCAN+rVV10": 4.73, "HSE06-D3(BJ)": 5.37}}, {"state": "the path's start", "is": "no minimum, but the point from which DFT's free relaxation began, as the potential's search placed it", "energy_eV": -0.37, "lengths_Å": {"In73–P2": 4.14, "C74–Ga5": 3.63, "In73–C74": 2.18}}, {"state": "the path's end", "is": "a minimum", "energy_eV": -1.78, "lengths_Å": {"In73–P2": 2.54, "C74–Ga5": 1.98, "In73–C74": 4.05}, "bonded_neighbours_Å": {"P2": "Ga4 2.32, Ga14 2.36, Ga5 2.44, In73 2.54", "Ga5": "C74 1.98, P3 2.36, P17 2.37, P2 2.44", "In73": "C82 2.15, C78 2.16, P2 2.54", "C74": "H75 1.09, H77 1.09, H76 1.10, Ga5 1.98"}, "bader_charges_e": {"P2": -0.92, "Ga5": 0.98, "In73": 1.12, "C74": -0.38, "sum over the atoms from the gas": 0.06}, "gap_eV": {"r²SCAN+rVV10": 1.85, "HSE06-D3(BJ)": 2.33}, "dipole_e_Å": 0.18}]}, "structures": {"about": "Positions in Å of the reacting groups and the atoms that hold them, with the vacuum along +z. The slab is periodic in its plane, so two bonded atoms may be printed a cell apart. The minima and saddles are r²SCAN+rVV10's.", "the path's start": "P2 3.86 1.17 15.20; P3 7.71 1.14 15.18; Ga4 1.93 2.30 14.59; Ga5 5.79 2.31 14.61; Ga14 3.86 -0.04 13.14; P17 5.78 4.03 13.06; In73 5.06 2.61 18.90; C74 6.47 3.87 17.82; H75 6.80 4.64 18.54; H76 7.36 3.34 17.49; H77 6.02 4.40 16.98; C78 5.84 1.04 20.17; H79 6.04 1.47 21.16; H80 5.13 0.22 20.31; H81 6.78 0.64 19.79; C82 2.97 3.18 18.95; H83 2.77 4.02 18.28; H84 2.31 2.35 18.70; H85 2.73 3.50 19.97", "the path's end": "P2 3.87 1.32 14.92; P3 7.68 1.14 15.17; Ga4 1.82 2.32 14.55; Ga5 5.89 2.68 15.07; Ga14 3.87 -0.09 13.03; P17 5.78 3.99 13.09; In73 3.86 0.02 17.10; C74 5.70 3.62 16.79; H75 4.76 4.18 16.84; H76 5.73 2.89 17.61; H77 6.53 4.33 16.94; C78 5.49 -1.39 17.30; H79 6.04 -1.19 18.23; H80 5.10 -2.41 17.35; H81 6.18 -1.27 16.47; C82 2.36 0.69 18.49; H83 2.34 1.78 18.48; H84 1.38 0.33 18.15; H85 2.55 0.33 19.49"}, "notes_on_the_results": {"doubts": ["Off the path, the search met a minimum at -1.67 eV in r²SCAN+rVV10, in which bonds have already changed (Ga11–C82 formed, and In73–C82 parted). So there may be an easier way, and no value counts from it."]}, "run_times": ["relaxations with the learned potential PET-MAD and D3(BJ) (72 atoms): 32 s on 8 vCPUs (AMD EPYC).", "search for the step's paths with the learned potential PET-MAD and D3(BJ) (85 atoms): 5,072 s on 16 vCPUs (AMD EPYC).", "r²SCAN+rVV10 relaxation in VASP, with the learned potential PET-MAD choosing the steps, 7 runs (72 to 85 atoms): 730 to 2,051 s each on 32 vCPUs (AMD EPYC, Intel Xeon).", "r²SCAN+rVV10 single point in VASP, after a rough start in RPBE, 9 runs (72 to 85 atoms): 356 to 1,642 s each on 32 vCPUs (AMD EPYC, Intel Xeon).", "r²SCAN+rVV10 relaxation of a molecule in VASP, with the learned potential PET-MAD choosing the steps (13 atoms): 315 s on 8 vCPUs (AMD EPYC).", "r²SCAN+rVV10 single point of a molecule in VASP, after a rough start in RPBE (13 atoms): 185 s on 8 vCPUs (AMD EPYC).", "r²SCAN+rVV10 search for saddles and their ends in VASP, with the learned potential PET-MAD choosing the steps (85 atoms): 6,941 s on 32 vCPUs (AMD EPYC).", "rev-vdW-DF2 single point of a molecule in VASP, after a rough start in RPBE (13 atoms): 73 s on 8 vCPUs (Intel Xeon).", "RPBE single point of a molecule in VASP, after a rough start in RPBE (13 atoms): 42 s on 8 vCPUs (Intel Xeon).", "HSE06-D3(BJ) single point of a molecule in VASP, after a rough start in RPBE (13 atoms): 47 s on 8 vCPUs (AMD EPYC).", "rev-vdW-DF2 single point in VASP, after a rough start in RPBE, 4 runs (72 to 85 atoms): 265 to 416 s each on 32 vCPUs (AMD EPYC).", "RPBE single point in VASP, after a rough start in RPBE, 4 runs (72 to 85 atoms): 210 to 412 s each on 32 vCPUs (AMD EPYC, Intel Xeon).", "HSE06-D3(BJ) single point in VASP, after a rough start in RPBE, 4 runs (72 to 85 atoms): 1,958 to 5,188 s each on 32 vCPUs (AMD EPYC, Intel Xeon).", "r²SCAN+rVV10 force constants by finite differences in VASP, 3 runs (72 to 85 atoms): 5,580 to 44,178 s each on 32 vCPUs (AMD EPYC, Intel Xeon).", "r²SCAN+rVV10 force constants by finite differences in VASP (13 atoms): 3,078 s on 8 vCPUs (AMD EPYC).", "search for the lowest product with the learned potential PET-MAD and D3(BJ) (85 atoms): 204 s on 16 vCPUs (Intel Xeon)."]}